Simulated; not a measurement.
{"formula": "HfIrPdZn", "space_group": "F-43m", "property": "orbital make-up of the electronic states", "method": {"name": "r²SCAN, with Löwdin's projections of the states", "program": "our DFT code", "known_error": "In our tests on 61 crystals, our DFT code and VASP agreed within 0.05 eV on a centre and 1 point on a share nine times in ten, but another choice of orbitals often changes a share by 10 to 60% of itself, and typically moves a centre by 0.1 eV, or by 0.3 for an early metal's d and 0.7 for a metal's p."}, "notes": ["Our DFT code projects the states on free atoms' orbitals, made orthogonal by Löwdin's method, and our own script averages over energy, so counts and shares are approximate.", "A shell's centre is the mean energy of the middle 80% of its filled states, over all its element's atoms, and its marks are the means around their 10% and 90% points. Its count includes its share of the bonds, so a formally empty shell has one too.", "In our tests against measurement (in arXiv:1505.05245 and arXiv:2007.11150), r²SCAN put the d states of Zn and Cd 1.6 to 3.2 eV too high.", "Energies are from the Fermi level, and states are counted down to −12 eV, or −17 for Hf 5d and Zn 3d. A shell may have gaps between its marks, so its centre is a mean and needn't be a level. Weight in a distant band can pull a mark far out, and the centre too.", "Densities of states are of both spins, and are converged to about 5%, except beside narrow peaks and in dips. Those at the Fermi level are averaged over about 0.1 eV, so beside a steep edge they take in its tail.", "The rest of the states lies in shells that aren't named, such as most elements' outer s, or in no orbital, as between the atoms. Most metals' empty p shells aren't projected on, so their neighbours' counts and shares take in part of that weight.", "These states are calculated without spin–orbit coupling, which would split Hf 5d and Ir 5d."], "structure": {"cell": {"a": 6.316}, "sites": [["Hf", "4a", 0, 0, 0], ["Ir", "4c", 0.25, 0.25, 0.25], ["Pd", "4d", 0.75, 0.75, 0.75], ["Zn", "4b", 0.5, 0.5, 0.5]], "relaxed_in": "r²SCAN", "starting_structure": "a calculated one from the Alexandria database"}, "values": {"filled_shells": {"Hf 5d": {"electrons_per_atom": 3.0, "centre_eV": -3.41, "lower_mark_eV": -6.2, "upper_mark_eV": -0.7}, "Ir 5d": {"electrons_per_atom": 8.2, "centre_eV": -2.97, "lower_mark_eV": -5.1, "upper_mark_eV": -1.6}, "Pd 4d": {"electrons_per_atom": 9.3, "centre_eV": -3.89, "lower_mark_eV": -5.4, "upper_mark_eV": -2.1}, "Zn 3d": {"electrons_per_atom": 10.0, "centre_eV": -7.39, "lower_mark_eV": -7.5, "upper_mark_eV": -6.7}}, "states_at_the_fermi_level_per_eV_per_atom": 0.46, "mean_states_per_eV_per_atom_in_ranges_from_the_fermi_level": {"−1.5 to 0 eV": 0.38, "−0.3 to 0 eV": 0.58, "0 to 0.3 eV": 0.42, "0 to 1.5 eV": 0.48}, "shares_at_the_fermi_level_percent": {"Hf 5d": 31, "Ir 5d": 24, "Pd 4d": 15, "the rest": 29}, "states_at_the_fermi_level_per_eV_per_atom_of_its_element": {"Hf 5d": 0.57, "Ir 5d": 0.43, "Pd 4d": 0.28, "Zn 3d": 0.009}}, "ground_state": {"method": "r²SCAN", "program": "our DFT code", "energy_above_hull_meV_per_atom": 80, "magnetic_order": "none"}, "notes_on_the_results": {"notes": ["Within 1.5 eV of the Fermi level the density of states, per eV and atom and averaged over about 0.1 eV, is highest (0.64) at the lower end of that range. Within 1.5 eV of the Fermi level it is lowest (0.17) at −0.75 eV."]}, "run_times": {"this_property": ["Our DFT code, r²SCAN single point with density of states (4 atoms, 10×10×10 k-mesh, 18×18×18 k-mesh for the density of states): 42 s on 4 vCPUs (Intel Xeon)."]}}